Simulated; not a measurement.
{"formula": "AgZrGe2O7", "space_group": "C2", "property": "effective masses", "method": {"name": "r²SCAN without spin–orbit coupling or phonons, as the bare bands' conductivity masses, averaged over each edge's carriers at 300 K", "program": "The DFT code and BoltzTraP2 26.3.1", "known_error": "We have no test on magnets or on bands as narrow as its electrons' and holes', whose masses depend strongly on the functional, and whose real carriers often hop as small polarons."}, "notes": ["A carrier's mass is the harmonic mean over directions.", "The distance to the next band is the least at one k-point, among the states within 0.1 eV of the edge.", "The moments are held in their order, which a real crystal may have lost at 300 K. Another order, even of nearly the same energy, can halve or double a heavy mass.", "The remaining notes are on the crystal's structure and ground state.", "r²SCAN can choose the wrong magnetic order, or give one to a crystal that really has none."], "caution": "Some of these results are doubtful; see the notes after them.", "structure": {"cell": {"a": 6.955, "b": 8.741, "c": 4.973, "beta": 103.91}, "sites": [["Ag", "2a", 0, 0, 0], ["Zr", "2a", 0, 0.6172, 0], ["Ge", "4c", 0.2095, 0.2888, 0.4143], ["O", "2b", 0, 0.2112, 0.5], ["O", "4c", 0.1069, 0.8035, 0.2759], ["O", "4c", 0.1654, 0.465, 0.254], ["O", "4c", 0.2466, 0.6482, 0.8181]], "relaxed_in": "r²SCAN", "starting_structure": "a calculated one from the Open Quantum Materials Database"}, "values": {"electron_mass_mₑ": 8.8, "electron_masses_by_direction_mₑ": {"at 4° from a": 4.7, "at 4° from the normal to the ab plane": 13, "along b": 19}, "electron_density_of_states_mass_mₑ": 6.9, "effective_density_of_conduction_states_at_300_K_per_cm3": 4.5e+20, "distance_to_the_next_conduction_band_of_its_spin_eV": 3.59, "hole_mass_mₑ": 4.7, "hole_masses_by_direction_mₑ": {"at 6° from the normal to the bc plane": 2.4, "at 6° from c": 5.8, "along b": 22}, "hole_density_of_states_mass_mₑ": 4.5, "effective_density_of_valence_states_at_300_K_per_cm3": 2.4e+20, "distance_to_the_next_valence_band_of_its_spin_eV": 0.3}, "ground_state": {"method": "r²SCAN", "program": "dft", "energy_above_hull_meV_per_atom": 73, "magnetic_order": "antiferromagnetic"}, "notes_on_the_results": {"notes": ["The gap of these bands, 0.73 eV, is well under HSE06's, 2.06, so their edges may be other states than the real ones, or have other shapes.", "The magnetic cell is twice as large as the crystal's primitive cell. That folds the bands, so the next band can be the same one, brought from another wavevector.", "The remaining notes are on the crystal's structure and ground state.", "Without a U, the gap in r²SCAN of a compound with moments on an open d shell can be several times too narrow."]}, "run_times": {"this_property": ["r²SCAN single point with band energies, 4 runs (22 atoms, 144 k-points, spin-polarised): from 51 s (bands at 65 k-points) to 1.8 min (bands at 320 k-points) on 16 vCPUs (AMD EPYC), summing to 5.7 min.", "BoltzTraP2, band interpolation and Boltzmann transport (22 atoms, 8 bands, 293 irreducible k-points): 6 s on 4 vCPUs (AMD EPYC).", "Together these used 91 vCPU-minutes."]}}